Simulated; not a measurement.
{"material": "Hf₅Sn₃ on Ge(110)", "family": "metallic compounds on silicon and germanium", "design": {"semiconductor": "Ge", "face": "(110)", "contact": "Hf5Sn3"}, "name": "Hf₅Sn₃ on Ge(110)", "semiconductor": "Ge", "semiconductor_face": "(110)", "contact": "Hf5Sn3", "contact_structure": "relaxed from COD 1523285", "contact_space_group": "P6_3/mcm", "spin": "none, so any magnetic order is left out", "terminating_element": null, "segregated_element": null, "method": "Periodic cells of alternating semiconductor and contact, each with two interfaces and its own orientation of the contact, which takes the strain. The learned potential PET-MAD chose each cell's endings and arrangement. Our DFT code then relaxed all but the semiconductor's middle in r²SCAN (PAW, 480 eV). A barrier joins r²SCAN's Fermi level to the bulk's HSE06 band edges through the electrostatic potential in that middle, with spin–orbit coupling in the valence edge. It and the interface energy are means of the cell's two interfaces. The interface energy is against the bulk semiconductor and the strained contact, whose strain energy is the learned potential's, at the chemical potentials given, which are in the middle of any range that is left free, and against the pure element for any added atoms. That with no reservoir has each cell at the potentials that favour it least, of those that the two crystals allow. A relaxation has settled once its forces are under 0.12 eV/Å and the next step promises under 0.03 eV, or once they are under 0.35 eV/Å and two steps have gained under 0.03 eV.", "check_against_measurements": {"summary": "This method failed its comparison with measurements on such contacts. Against published barriers of 12 compound contacts on Si and Ge, half of them sputtered nitrides and most with one reading, it was 0.30 eV off (root mean square). The difference between two contacts was 0.36 eV off, which is worse than the 0.26 eV of predicting none, and had the right sign in only 7 of 18 pairs that differ by 0.2 eV or more. Three of the nitrides, including the worst miss, had an amorphous layer at the interface, which the calculation lacks, but it fails without them too. SiGe and interface energies are unchecked. So these values are this method's, and aren't known to be a real contact's.", "properties": {}}, "known_limit": "In the comparison with measurements, six of the seven contacts on Ge whose electron barriers were calculated under 0.35 eV measure 0.49 to 0.60 eV. So a low calculated electron barrier on Ge, or a high one for holes, is probably not a real contact's.", "notes": ["every interface is clean and at 0 K; the search lets the outer 3 to 4 Å of each crystal mix, which for a reactive metal can take up most or all of the contact, as that may be only 11 Å thick", "the search is short and can miss the lowest arrangement, and the barriers have no image lowering or band bending", "the k-mesh is shifted to leave out the zone's centre, so states at a band's very edge aren't sampled; a negative barrier means that the Fermi level lies in the band, and its size is rough", "VASP supplied the band edges' small steps from the k-mesh to the true extrema, and the spin–orbit shift"], "caution": "Some of these results are doubtful; see the notes after them.", "electron_barrier_eV": 0.48, "hole_barrier_eV": 0.17, "hse06_band_gap_eV": 0.65, "interface_energy_J_per_m2": -0.15, "interface_energy_with_no_reservoir_J_per_m2": 0.4, "values_are": "means over the cells", "cells_without_a_result": 0, "barrier_standard_error_eV": 0.14, "barrier_standard_error_is": "from the 0.14 eV by which such a contact's cells usually scatter", "chemical_potentials_against_the_elements_eV": {"Ge": 0.0, "Hf": -0.38, "Sn": -0.64}, "cells": [{"contact_face": "(10-10)", "contact_strains_percent": [-0.5, -4.5], "area_angstrom2": 45.6, "formula": "Ge55Hf28Sn12", "electron_barrier_eV": 0.48, "hole_barrier_eV": 0.17, "interface_energy_J_per_m2": -0.15, "rough_electron_barriers_at_the_semiconductors_upper_and_lower_faces_from_the_field_in_its_middle_eV": [0.62, 0.34], "k_mesh": [6, 4, 1], "largest_force_eV_per_angstrom": 0.05, "relaxation_settled": true, "thickest_mixed_layer_angstrom": 2.6, "contact_atoms": 40, "contact_atoms_over_3.6_angstrom_from_the_semiconductors": 26, "structure_from_the_learned_potential": {"lattice_angstrom": [[0.0, 5.676, 0.0], [-8.027, 0.0, 0.0], [2.439, -2.448, 45.059]], "species": ["Sn", "Sn", "Hf", "Hf", "Hf", "Hf", "Ge", "Hf", "Ge", "Hf", "Ge", "Ge", "Ge", "Ge", "Ge", "Ge", "Ge", "Ge", "Ge", "Ge", "Ge", "Ge", "Ge", "Ge", "Ge", "Ge", "Ge", "Ge", "Ge", "Ge", "Ge", "Ge", "Ge", "Ge", "Ge", "Ge", "Ge", "Ge", "Ge", "Ge", "Ge", "Ge", "Ge", "Ge", "Ge", "Ge", "Ge", "Ge", "Ge", "Ge", "Ge", "Ge", "Ge", "Ge", "Ge", "Ge", "Ge", "Ge", "Hf", "Ge", "Hf", "Ge", "Ge", "Ge", "Ge", "Hf", "Hf", "Hf", "Hf", "Sn", "Sn", "Hf", "Hf", "Hf", "Hf", "Hf", "Hf", "Sn", "Sn", "Sn", "Sn", "Hf", "Hf", "Hf", "Hf", "Hf", "Sn", "Sn", "Hf", "Hf", "Hf", "Hf", "Hf", "Sn", "Sn"], "cartesian_positions_angstrom": [[-0.952, 0.181, -15.376], [-5.857, 2.96, -15.372], [-3.384, 4.391, -14.798], [-3.38, 1.575, -14.713], [-6.353, 0.105, -14.308], [-0.488, 3.056, -14.258], [-4.321, 0.073, -12.616], [-5.21, 2.971, -12.478], [-2.491, 3.0, -12.431], [-1.558, 0.123, -12.423], [-7.414, 1.589, -12.305], [-7.364, 4.381, -12.011], [-2.098, 1.591, -10.155], [-4.054, 0.018, -10.123], [-5.938, 1.615, -10.072], [-7.964, 0.076, -9.96], [-4.003, 4.276, -8.07], [-2.006, 2.849, -8.042], [0.001, 4.254, -8.005], [-6.012, 2.876, -7.992], [-6.02, 1.419, -6.02], [-2.007, 1.419, -6.02], [-4.013, 0.0, -6.02], [0.0, 0.0, -6.02], [-4.013, 4.257, -4.013], [0.0, 4.257, -4.013], [-2.007, 2.838, -4.013], [-6.02, 2.838, -4.013], [-2.007, 1.419, -2.007], [-6.02, 1.419, -2.007], [0.0, 0.0, -2.007], [-4.013, 0.0, -2.007], [0.0, 4.257, 0.0], [-4.013, 4.257, 0.0], [-6.02, 2.838, 0.0], [-2.007, 2.838, 0.0], [-6.02, 1.419, 2.007], [-2.007, 1.419, 2.007], [-4.013, 0.0, 2.007], [0.0, 0.0, 2.007], [-4.013, 4.257, 4.013], [0.0, 4.257, 4.013], [-2.007, 2.838, 4.013], [-6.02, 2.838, 4.013], [-2.007, 1.419, 6.02], [-6.02, 1.419, 6.02], [0.0, 0.0, 6.02], [-4.013, 0.0, 6.02], [-8.008, 4.209, 7.981], [-5.96, 2.849, 8.017], [-2.05, 2.876, 8.019], [-4.014, 4.331, 8.105], [-0.018, 0.15, 9.805], [-2.113, 1.479, 10.024], [-5.967, 1.514, 10.064], [-4.153, 5.496, 10.327], [-7.45, 4.578, 11.788], [-0.758, 2.686, 12.353], [-2.09, 0.37, 12.448], [-5.071, 1.986, 12.461], [-5.023, 4.814, 13.029], [-7.311, 0.696, 13.524], [-2.779, 3.457, 13.554], [-3.44, 0.473, 14.984], [-6.541, 3.358, 15.03], [-1.031, 1.94, 15.204], [-0.929, 4.778, 15.206], [-5.968, 0.489, 15.92], [-4.049, 3.338, 16.0], [-0.183, 0.538, 17.71], [-1.75, 3.372, 17.712], [-3.212, 0.519, 17.718], [-6.758, 3.376, 17.766], [-3.92, 3.377, 19.586], [-6.04, 0.536, 19.584], [-0.96, 1.956, 20.181], [-0.963, 4.793, 20.179], [-3.431, 0.54, 20.65], [-6.519, 3.376, 20.67], [-2.502, 3.378, 22.258], [-7.442, 0.54, 22.259], [-4.97, 4.797, 22.724], [-4.968, 1.957, 22.723], [-7.932, 3.376, 23.332], [-2.018, 0.537, 23.325], [-2.698, 3.381, 25.204], [-5.748, 3.375, 25.183], [-4.194, 0.543, 25.185], [-7.245, 0.535, 25.203], [-7.936, 3.369, 27.01], [-2.007, 0.545, 27.017], [-4.971, 1.961, 27.651], [-4.968, 4.795, 27.635], [-7.455, 0.53, 28.145], [-2.478, 3.384, 28.15]]}, "structure_relaxed_in_r2scan": {"lattice_angstrom": [[0.0, 5.676, 0.0], [-8.027, 0.0, 0.0], [2.53, -2.472, 45.154]], "species": ["Sn", "Sn", "Hf", "Hf", "Hf", "Hf", "Ge", "Hf", "Ge", "Hf", "Ge", "Ge", "Ge", "Ge", "Ge", "Ge", "Ge", "Ge", "Ge", "Ge", "Ge", "Ge", "Ge", "Ge", "Ge", "Ge", "Ge", "Ge", "Ge", "Ge", "Ge", "Ge", "Ge", "Ge", "Ge", "Ge", "Ge", "Ge", "Ge", "Ge", "Ge", "Ge", "Ge", "Ge", "Ge", "Ge", "Ge", "Ge", "Ge", "Ge", "Ge", "Ge", "Ge", "Ge", "Ge", "Ge", "Ge", "Ge", "Hf", "Ge", "Hf", "Ge", "Ge", "Ge", "Ge", "Hf", "Hf", "Hf", "Hf", "Sn", "Sn", "Hf", "Hf", "Hf", "Hf", "Hf", "Hf", "Sn", "Sn", "Sn", "Sn", "Hf", "Hf", "Hf", "Hf", "Hf", "Sn", "Sn", "Hf", "Hf", "Hf", "Hf", "Hf", "Sn", "Sn"], "cartesian_positions_angstrom": [[-1.029, 0.194, -15.39], [-5.936, 2.971, -15.399], [-3.479, 4.42, -14.814], [-3.452, 1.603, -14.69], [-6.412, 0.125, -14.333], [-0.561, 3.063, -14.219], [-4.394, 0.077, -12.635], [-5.282, 3.018, -12.464], [-2.573, 3.078, -12.417], [-1.666, 0.154, -12.394], [-7.45, 1.558, -12.305], [-7.447, 4.427, -12.001], [-2.071, 1.602, -10.134], [-4.024, 0.007, -10.123], [-5.918, 1.615, -10.082], [-7.969, 0.099, -9.923], [-4.012, 4.272, -8.067], [-2.01, 2.857, -8.027], [0.011, 4.248, -8.003], [-6.01, 2.864, -7.99], [-6.02, 1.419, -6.02], [-2.007, 1.419, -6.02], [-4.013, 0.0, -6.02], [0.0, 0.0, -6.02], [-4.013, 4.257, -4.013], [0.0, 4.257, -4.013], [-2.007, 2.838, -4.013], [-6.02, 2.838, -4.013], [-2.007, 1.419, -2.007], [-6.02, 1.419, -2.007], [0.0, 0.0, -2.007], [-4.013, 0.0, -2.007], [0.0, 4.257, 0.0], [-4.013, 4.257, 0.0], [-6.02, 2.838, 0.0], [-2.007, 2.838, 0.0], [-6.02, 1.419, 2.007], [-2.007, 1.419, 2.007], [-4.013, 0.0, 2.007], [0.0, 0.0, 2.007], [-4.013, 4.257, 4.013], [0.0, 4.257, 4.013], [-2.007, 2.838, 4.013], [-6.02, 2.838, 4.013], [-2.007, 1.419, 6.02], [-6.02, 1.419, 6.02], [0.0, 0.0, 6.02], [-4.013, 0.0, 6.02], [-8.025, 4.22, 7.997], [-5.976, 2.856, 8.01], [-2.051, 2.857, 8.015], [-4.005, 4.321, 8.092], [-0.035, 0.136, 9.851], [-2.151, 1.446, 10.022], [-5.968, 1.465, 10.005], [-4.184, 5.432, 10.331], [-7.486, 4.539, 11.836], [-0.849, 2.643, 12.289], [-2.137, 0.315, 12.468], [-5.142, 2.027, 12.318], [-5.046, 4.777, 13.073], [-7.263, 0.746, 13.518], [-2.799, 3.465, 13.613], [-3.416, 0.478, 15.023], [-6.537, 3.352, 15.107], [-0.998, 1.959, 15.189], [-0.899, 4.798, 15.171], [-5.953, 0.498, 15.897], [-4.046, 3.363, 16.032], [-0.158, 0.56, 17.686], [-1.713, 3.38, 17.692], [-3.164, 0.553, 17.764], [-6.74, 3.385, 17.832], [-3.891, 3.386, 19.577], [-5.993, 0.58, 19.554], [-0.926, 1.978, 20.159], [-0.927, 4.811, 20.152], [-3.391, 0.547, 20.711], [-6.487, 3.408, 20.744], [-2.467, 3.395, 22.268], [-7.403, 0.559, 22.261], [-4.933, 4.813, 22.806], [-4.932, 1.974, 22.795], [-7.898, 3.402, 23.401], [-1.98, 0.559, 23.391], [-2.683, 3.397, 25.254], [-5.707, 3.384, 25.242], [-4.17, 0.556, 25.246], [-7.198, 0.55, 25.253], [-7.899, 3.348, 27.067], [-1.975, 0.558, 27.072], [-4.943, 1.961, 27.716], [-4.934, 4.792, 27.698], [-7.42, 0.509, 28.231], [-2.443, 3.389, 28.213]]}}], "notes_on_the_results": {"notes": ["in its cell the two crystals have mixed, so the interface isn't abrupt: the barrier there is that of the mixed layer found, and not of the contact's own crystal and face, and the interface energy includes the heat of that reaction, as far as this thin cell and short search let it go", "the search could add or remove atoms at the chemical potentials given, as if from a reservoir, and the interface energy includes what that gained; had the two crystals been their only source, with pure elements left over, the same cells would give 0.40 J/m², or less if those elements reacted in turn"]}, "run_times": ["structure search with the learned potential PET-MAD, 2 runs (95 atoms): 408 to 551 s each on 16 vCPUs (AMD EPYC).", "r²SCAN relaxation in our DFT code (95 atoms): 309 s on 16 vCPUs (AMD EPYC).", "r²SCAN single point in our DFT code (95 atoms): 1,203 s on 16 vCPUs (AMD EPYC)."]}